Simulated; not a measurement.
{"formula": "La2PdO5", "space_group": "I4/m", "property": "band gap", "method": {"name": "HSE06, without phonons or spin–orbit coupling", "program": "The DFT code, with its own PAW data", "known_error": "In our one test on a magnet of a 4d or 5d metal HSE06's gap was about 2 eV wider than the measured one, and in 44 magnetic insulators of 3d metals it missed by 0.7 eV on average."}, "notes": ["The remaining notes are on the crystal's structure and ground state.", "Without a U, r²SCAN can turn an insulating oxide or halide with moments into a metal.", "r²SCAN can give a metal moments that are too large, or that the real one lacks, and can choose the wrong order."], "caution": "Some of these results are doubtful; see the notes after them.", "structure": {"cell": {"a": 9.039, "c": 5.902}, "sites": [["La", "8h", 0.1088, 0.3198, 0], ["Pd", "4e", 0, 0, 0.2531], ["O", "4d", 0, 0.5, 0.25], ["O", "16i", 0.0946, 0.808, 0.2372]], "relaxed_in": "r²SCAN", "starting_structure": "a calculated one from the Open Quantum Materials Database"}, "values": {"band_gap_eV": 0.42, "gap_type": null, "least_direct_gap_eV": null, "sizes_of_the_largest_moments_within_atomic_spheres_μB": {"Pd": 0.75, "O": 0.34}}, "ground_state": {"method": "r²SCAN", "program": "dft", "energy_above_hull_meV_per_atom": 87, "band_gap_eV": 0.0, "magnetic_order": "ferromagnetic"}, "notes_on_the_results": {"notes": ["By itself the majority spin has a gap of 3.77 eV, and the minority spin one of 0.42.", "The band edges were sought over the whole zone, but the least direct gap wasn't.", "HSE06's state is the lowest that the DFT code found in a search among other orbitals, spin states and valences, in the ground state's cell and magnetic order.", "It lies 4.6 meV per atom below the state that HSE06 reaches without a search, which has no gap.", "Its electrons have less symmetry than the structure, which wasn't relaxed in that state.", "A distortion would probably widen the gap.", "The search can miss a lower state, and doesn't try orders of the charges or orbitals that need a larger cell.", "The gap is from a k-mesh of 81 points, and changes by under 1% on one of 192.", "HSE06 can hold up moments and open a false gap in a compound of a 4d or 5d metal that is really a metal, as many ruthenates and molybdates are.", "The remaining notes are on the crystal's structure and ground state.", "The Pd ions lie on a symmetry axis and, by a rough count from the net moment, may have their d level partly filled. Uniform strains that split it led to no clearly lower state, but no run started from a Jahn–Teller distortion that alternates from ion to ion. So r²SCAN could have missed a gap that needs such a distortion, or an order of the orbitals or charges."]}, "run_times": {"this_property": ["HSE06 single point (16 atoms, 81 k-points, spin-polarised): 5.0 min on 16 vCPUs (Intel Xeon).", "HSE06 search for a lower state of the electrons (16 atoms, 81 k-points, spin-polarised): 90 min on 16 vCPUs (Intel Xeon).", "HSE06 single point with a search for the band edges (16 atoms, 81 k-points, spin-polarised): 2.7 min on 16 vCPUs (Intel Xeon).", "HSE06 single point with a search for the band edges, on a denser k-mesh (16 atoms, 192 k-points, spin-polarised): 5.9 min on 16 vCPUs (Intel Xeon).", "Together these used 28 vCPU-hours."]}}